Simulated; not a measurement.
{"formula": "Ga2O3", "space_group": "R-3c", "property": "phonon spectrum", "method": {"name": "harmonic phonons by finite displacements in r²SCAN", "program": "The DFT code for the forces and phonopy 4.13 for the interpolation, with our own scripts for the force constants and sums", "known_error": "In our tests of r²SCAN on insulators without moments, the highest optical frequency at Γ, without any longitudinal shift, was typically 1.3% from the measured one (91 crystals) and the entropy at 298 K 1.2% (62), with nine in ten within about 6 and 4%, but one soft polar mode was 30% too low."}, "notes": ["The force constants are from frozen waves at 8 distinct wavevectors, on a superlattice that is at least 14 Å across.", "The LO–TO splitting is from Born charges and ε∞ found by perturbation theory with r²SCAN.", "The optical frequencies at Γ are without the shift of the longitudinal modes.", "The sums over the modes are given whether or not the crystal survives to each temperature, and leave out anharmonicity and thermal expansion.", "An instability between the calculated wavevectors could be missed, as could a weak one to a uniform strain.", "The Debye temperature is that of a Debye spectrum with the same mean frequency, and can lie far from the usual one, which rests on the sound waves.", "The dispersion's lines are in the reciprocal axes of the conventional cell, and run from Γ up to the wave that doubles the primitive cell. A point with * is interpolated, which is least sure for the lowest branches, and can make a real mode imaginary. At ζ = 0 the longitudinal modes have their shift for that direction.", "Wavevectors q are in the reciprocal axes of the conventional cell.", "The remaining notes are on the crystal's structure and ground state.", "The measured crystal that matches it was made under high pressure, and may be only metastable at normal pressure.", "A real form can lie above another if it is made at high pressure or temperature. DFT can also misrank two forms, as r²SCAN puts rutile above anatase, and hcp Co above bcc.", "The gap in r²SCAN is typically 20 to 30% too narrow, by our tests."], "caution": "The crystal's structure or ground state is in some doubt; see the notes after the results.", "structure": {"cell": {"a": 4.984, "c": 13.443}, "sites": [["Ga", "12c", 0, 0, 0.1446], ["O", "18e", 0.3036, 0, 0.25]], "relaxed_in": "r²SCAN", "starting_structure": "a measured one from the Crystallography Open Database"}, "values": {"has_imaginary_modes": false, "highest_frequency_cm-1": 708, "optical_frequencies_at_gamma_cm-1": [158, 217, 223, 223, 239, 239, 272, 286, 286, 328, 328, 333, 333, 338, 429, 429, 468, 468, 477, 540, 564, 564, 567, 622, 681, 681, 700], "highest_longitudinal_frequency_at_gamma_cm-1": 705, "frequencies_at_zone_boundary_cm-1": {"q = (0, 1/2, 1)": [119, 152, 161, 162, 179, 192, 199, 213, 238, 261, 309, 309, 321, 364, 376, 378, 391, 414, 429, 464, 494, 529, 539, 570, 591, 604, 635, 682, 690, 704], "q = (1/2, 0, 1/2)": [127, 127, 143, 143, 169, 169, 260, 260, 275, 275, 284, 284, 306, 306, 365, 365, 423, 423, 459, 459, 487, 487, 538, 538, 586, 586, 691, 691, 693, 693], "q = (0, 0, 3/2)": [131, 131, 131, 131, 167, 167, 253, 253, 287, 287, 287, 287, 354, 354, 354, 354, 441, 441, 441, 441, 458, 458, 597, 597, 628, 628, 628, 628, 698, 698]}, "dispersion_cm-1": {"(ζ, 0, 0)": {"ζ = 0": [0, 0, 0, 158, 217, 223, 223, 239, 239, 272, 286, 286, 328, 328, 333, 338, 388, 429, 429, 468, 477, 540, 561, 564, 567, 622, 681, 681, 700, 705], "ζ = 3/4": [98, 125, 153, 156, 178, 199, 218, 227, 259, 283, 300, 316, 332, 335, 344, 379, 406, 418, 436, 471, 495, 521, 539, 577, 577, 608, 661, 662, 700, 701], "ζ = 3/2": [119, 152, 161, 162, 179, 192, 199, 213, 238, 261, 309, 309, 321, 364, 376, 378, 391, 414, 429, 464, 494, 529, 539, 570, 591, 604, 635, 682, 690, 704]}, "(ζ, ζ, 0)": {"ζ = 0": [0, 0, 0, 158, 217, 223, 223, 239, 239, 272, 286, 286, 328, 328, 333, 338, 388, 429, 429, 468, 477, 540, 561, 564, 567, 622, 681, 681, 700, 705], "ζ = 1/3*": [121, 141, 144, 158, 169, 187, 201, 225, 276, 289, 291, 302, 325, 336, 342, 384, 397, 423, 461, 467, 472, 495, 540, 556, 580, 598, 667, 686, 691, 702], "ζ = 1/2": [119, 152, 161, 162, 179, 192, 199, 213, 238, 261, 309, 309, 321, 364, 376, 378, 391, 414, 429, 464, 494, 529, 539, 570, 591, 604, 635, 682, 690, 704]}, "(0, 0, ζ)": {"ζ = 0": [0, 0, 0, 158, 217, 223, 223, 239, 239, 286, 286, 328, 328, 333, 333, 338, 429, 429, 453, 468, 468, 477, 564, 564, 567, 622, 681, 681, 693, 700], "ζ = 3/4*": [67, 67, 136, 158, 185, 185, 206, 266, 266, 291, 291, 318, 326, 326, 359, 359, 423, 423, 449, 470, 470, 472, 578, 580, 580, 614, 667, 667, 696, 699], "ζ = 3/2": [131, 131, 131, 131, 167, 167, 253, 253, 287, 287, 287, 287, 354, 354, 354, 354, 441, 441, 441, 441, 458, 458, 597, 597, 628, 628, 628, 628, 698, 698]}}, "density_of_states": {"bin_width_cm-1": 40, "percent_of_modes": [0, 1, 3, 9, 8, 6, 6, 10, 7, 5, 7, 6, 5, 6, 6, 2, 4, 9]}, "mean_frequency_cm-1": 388, "mean_frequency_by_element_cm-1": {"Ga": 237, "O": 488}, "debye_temperature_of_the_mean_frequency_K": 744, "widest_gap_cm-1": 0, "zero_point_energy_meV_per_atom": 72.1, "vibrational_free_energy_meV_per_atom": {"50 K": 72, "100 K": 71, "200 K": 65, "298 K": 51, "600 K": -25, "1000 K": -181}, "vibrational_entropy_J_per_K_mol_atoms": {"50 K": 0.5, "100 K": 3.0, "200 K": 9.9, "298 K": 16.4, "600 K": 31.1, "1000 K": 43.2}, "isochoric_heat_capacity_J_per_K_mol_atoms": {"50 K": 1.6, "100 K": 6.1, "200 K": 14.0, "298 K": 18.4, "600 K": 22.9, "1000 K": 24.2}, "isochoric_specific_heat_at_298_K_J_per_g_K": 0.491, "mean_on_site_force_constant_N_per_m": {"Ga": 282, "O": 244}, "rms_displacement_along_one_axis_at_298_K_Å": {"Ga": 0.06, "O": 0.065}, "rms_displacement_along_one_axis_at_0_K_Å": {"Ga": 0.035, "O": 0.05}, "rms_displacement_by_axis_at_298_K_Å": {"Ga": {"c": 0.063, "perpendicular to c": 0.058}, "O": {"c": 0.069, "perpendicular to c": 0.063}}}, "measured": ["Measured on Ga2O3 (C2/m): Debye temperature 562 K (single crystal, from elastic constants measured by resonant ultrasound spectroscopy).", "Measured on Ga2O3 (C2/m): Debye temperature 738 K.", "Measured on Ga2O3 (β, C2/m): heat capacity 22 cal/(mol K) (298 K).", "Measured on Ga2O3 (C2/m): heat capacity 91.8 J/(mol K), or 18.4 J/(K·mol of atoms) (298 K).", "Measured on Ga2O3 (C2/m): heat capacity 91.8 J/(mol K) (298 K).", "Measured on Ga2O3 (corundum, R-3c): highest zone-centre phonon 686.7 cm⁻¹ (film, Raman scattering).", "Measured on Ga2O3 (C2/m): standard entropy 85 J/(mol K) (298.15 K, evaluated compilation).", "Measured on Ga2O3 (β, monoclinic, C2/m): standard entropy 85 J/(mol K)."], "ground_state": {"method": "r²SCAN", "program": "dft", "energy_above_hull_meV_per_atom": 18, "magnetic_order": "none"}, "notes_on_the_results": {"notes": ["The zone's boundary is listed only where a wave doubles the cell. The softest mode there has 87% of its kinetic energy on Ga and 13% on O.", "The spectrum has no gap wider than 6 cm⁻¹.", "The remaining notes are on the crystal's structure and ground state.", "The crystal lies 18 meV per atom above another structure of this formula, a measured one (COD 2004987) in space group C2/m."]}, "run_times": {"this_property": ["r²SCAN single point, 26 runs: from 3 s (10 atoms, 128 k-points) to 46 s (20 atoms, 64 k-points) on 4 vCPUs (AMD EPYC), summing to 11 min.", "r²SCAN single point, 32 runs (40 atoms, 32 k-points): 13 to 32 s each on 16 vCPUs, summing to 11 min.", "r²SCAN DFPT permittivity and Born charges with their ground state (10 atoms, 98 k-points, 128-point k-mesh for the field's response in a reduced basis): 2.6 min on 4 vCPUs (AMD EPYC).", "phonopy, phonon spectrum and thermal properties from given force constants (10 atoms): 5 s on 4 vCPUs (AMD EPYC).", "phonopy, phonon density of states from given force constants (10 atoms): 3 s on 4 vCPUs (AMD EPYC).", "phonopy, phonon dispersion from given force constants (10 atoms): 2 s on 4 vCPUs (AMD EPYC).", "Together these used 3.8 vCPU-hours."]}}